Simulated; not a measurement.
{"formula": "Ba2Sr2As2O", "space_group": "I4/mmm", "property": "effective masses", "method": {"name": "r²SCAN+rVV10 without spin–orbit coupling or phonons, as the bare bands' conductivity masses, averaged over each edge's carriers at 300 K", "program": "The DFT code and BoltzTraP2 26.3.1", "known_error": "In our tests against HSE06 with spin–orbit coupling, r²SCAN's mean masses were 8% off for the electrons of 12 semiconductors and 13% off for the holes of nine, which were mostly too light."}, "notes": ["A carrier's mass is the harmonic mean over directions.", "The distance to the next band is the least at one k-point, among the states within 0.1 eV of the edge.", "Coordinates of k are in the reciprocal axes of the conventional cell."], "caution": "The crystal's structure or ground state is in some doubt; see the notes after the results.", "values": {"electron_mass_mₑ": 0.27, "electron_masses_by_direction_mₑ": {"in the ab plane": 0.2, "along c": 1.0}, "electron_density_of_states_mass_mₑ": 0.32, "effective_density_of_conduction_states_at_300_K_per_cm3": 4.6e+18, "conduction_bottom_at": "zone-boundary point k = (0, 0, 1)", "distance_to_the_next_conduction_band_eV": 1.29, "hole_mass_mₑ": 0.38, "hole_masses_by_direction_mₑ": {"in the ab plane": 0.27, "along c": 1.9}, "hole_density_of_states_mass_mₑ": 0.86, "effective_density_of_valence_states_at_300_K_per_cm3": 2e+19, "valence_top_at": "zone-boundary point k = (0, 0, 1)", "distance_to_the_next_valence_band_eV": 0.0}, "structure": {"cell": {"a": 4.904, "c": 17.041}, "sites": [["Ba", "4e", 0, 0, 0.1717], ["Sr", "4c", 0, 0.5, 0], ["As", "4e", 0, 0, 0.3691], ["O", "2a", 0, 0, 0]], "relaxed_in": "r²SCAN+rVV10", "starting_structure": "a calculated one, made by putting other elements into a structure from the Materials Project or the Crystallography Open Database and relaxing it with the learned potential PET-OMat"}, "ground_state": {"method": "r²SCAN+rVV10", "program": "dft", "energy_above_hull_meV_per_atom": 0, "magnetic_order": "none"}, "notes_on_the_results": {"notes": ["Two bands meet at the valence top.", "The remaining notes are on the crystal's structure and ground state.", "At its size, the gap in r²SCAN+rVV10 is typically 20 to 40% too narrow, by our tests, and can be under half the real one."]}, "run_times": {"this_property": ["r²SCAN+rVV10 single point with band energies, 3 runs (7 atoms, 147 k-points): from 5 s (bands at 1 k-point) to 9 s (bands at 65 k-points) on 4 vCPUs (AMD EPYC), summing to 21 s.", "r²SCAN+rVV10 single point with band energies, 4 runs (7 atoms, 147 k-points): from 9 s (bands at 109 k-points) to 12 s (bands at 320 k-points) on 16 vCPUs (AMD EPYC), summing to 40 s.", "BoltzTraP2, band interpolation and Boltzmann transport (7 atoms, 4 bands, 407 irreducible k-points): 9 s on 4 vCPUs (AMD EPYC).", "Together these used 13 vCPU-minutes."]}}